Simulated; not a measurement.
{"formula": "In3GaO6", "space_group": "Ia-3", "property": "core-level shift in X-ray photoemission", "of": {"line": "In 3d", "reference": "indium, in space group 139"}, "method": {"name": "r²SCAN without spin–orbit coupling, with a core electron taken out of one atom in a supercell of 40 atoms, and the valence electrons relaxed (ΔSCF). Our own script subtracts the reference crystal's result", "program": "VASP 6.6.1, with our DFT code and pydefect 0.10.1 for a charged supercell's images", "known_error": "In our tests on 16 lines of oxides with a gap, 11 shifts were 0.4 to 1.5 eV above the measured ones, by 1.1 on average, and the others, which were Ti's and those of the narrow-gap Bi₂O₂Se, were up to 0.8 below them."}, "notes": ["The hole leaves the supercell charged. The screening part includes a correction of +0.62 eV for its periodic images, with the electrons' permittivity of 4.3 that our DFT code gives in r²SCAN.", "Counted from the valence band's top, as the known error's measurements of such crystals are too, a shift tells as much of that top as of the atom's charge. Counted from the Fermi level, as most spectra are, the line would lie higher by up to that top's real distance from the conduction band. The top is r²SCAN's, whose error differs between kinds of state, so a small shift between two crystals with unlike tops may be the functional's.", "A positive shift is a higher binding energy than the reference's. The initial-state part is from the level's depth in the ground state, and the screening part is positive where the hole is screened less well than in the reference. Satellites, vibrations and surfaces are left out.", "The level's depth is from the crystal's own cell, and the screening part from two runs of the supercell with the same settings, with the hole and without. There the hole's atom is a species of its own, and the others may have softer PAW files.", "The reference was calculated at its measured structure.", "The remaining notes are on the crystal's structure and ground state.", "The gap of an oxide of Zn, Cd, In or tetravalent Sn in r²SCAN is often half the real one."], "caution": "The crystal's structure or ground state is in some doubt; see the notes after the results.", "values": {"binding_energy_from_the_valence_band_top_eV": 442.46, "binding_energy_shift_eV": -1.44, "initial_state_part_eV": -3.13, "screening_part_eV": 1.7, "counted_from": "the valence band's top", "reference_counted_from": "the Fermi level"}, "structure": {"cell": {"a": 9.935}, "sites": [["In", "24d", 0.2864, 0, 0.25], ["Ga", "8a", 0, 0, 0], ["O", "48e", 0.0868, 0.1331, 0.6291]], "relaxed_in": "r²SCAN", "starting_structure": "an ordered model of a disordered alloy, made by putting other elements into a structure from the Materials Project or the Crystallography Open Database and relaxing it with the learned potential PET-OMat"}, "ground_state": {"method": "r²SCAN", "program": "our DFT code", "energy_above_hull_meV_per_atom": 39, "magnetic_order": "none"}, "notes_on_the_results": {"notes": ["The remaining notes are on the crystal's structure and ground state.", "Another structure of this formula, one from Alexandria in space group R-3, lies 19 meV per atom below the crystal."]}, "run_times": {"this_property": ["Our DFT code, r²SCAN DFPT permittivity and Born charges with their ground state (40 atoms, 32 k-points, further k-points of its own for the field's response): 67 s on 16 vCPUs (AMD EPYC).", "pydefect, image-charge correction: 3 s on 4 vCPUs (AMD EPYC).", "Its runs, timed or not, include those on its reference."]}}